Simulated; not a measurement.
{"formula": "Sc3ZrN4", "space_group": "Cmmm", "property": "surface energy and work function", "of": {"face": "(0 1 0)", "terminations": ["Sc2N2, with ScZrN2 at 2.26 Å beneath it as cut", "ScZrN2, with Sc2N2 at 2.26 Å beneath it as cut"]}, "method": {"name": "r²SCAN on a slab", "program": "dft", "known_error": "In our r²SCAN tests, work functions were 0.2 eV too low on average and up to 0.7 (37 faces of 16 crystals), and five elements' mean surface energies within 21% of measurement; compounds' are untested."}, "notes": ["The surface stress is rough: in our test on one face of a metal, it went from 0.8 to 1.9 N/m with the mesh and the thickness.", "The cut breaks 19.6 Sc–Sc (3.19 Å), 19.6 Sc–Zr (3.19 Å), 14.7 Sc–N (2.26 to 2.27 Å) and 4.9 Zr–N (2.25 Å) bonds per nm², for the two new faces together.", "The slab's two sides differ, so its energy and stress are their means, and any pair of numbers is in the order of the terminations.", "The slab is bare and stoichiometric. A learned potential (PET-OMat) chose its cut and starting positions, from which r²SCAN relaxed it, with its middle held. A reconstruction may have been missed, and no other thickness was tried."], "structure": {"cell": {"a": 6.39, "b": 9.029, "c": 3.197}, "sites": [["Sc", "2a", 0, 0, 0], ["Sc", "4f", 0.25, 0.25, 0.5], ["Zr", "2b", 0.5, 0, 0], ["N", "4h", 0.251, 0, 0.5], ["N", "4i", 0, 0.2512, 0]], "relaxed_in": "r²SCAN", "starting_structure": "a calculated one from the Alexandria database", "slab": {"atoms": 24, "thickness_A": 13.5, "surface_cell": {"a": 3.2, "b": 6.39, "gamma": 90.0}}}, "values": {"mean_surface_energy_J_per_m2": 1.47, "work_function_eV": [2.25, 2.06], "mean_tensile_surface_stress_averaged_over_directions_N_per_m": 3.0, "outer_atoms_move_out_from_slab_middle_A": [{"N": -0.05, "Sc": -0.06}, {"N": -0.01, "Sc": -0.09, "Zr": -0.1}]}, "ground_state": {"method": "r²SCAN", "program": "dft", "energy_above_hull_meV_per_atom": 0, "magnetic_order": "none"}, "run_times": {"this_property": ["The learned potential PET-OMat, first guess at the structure, which DFT may not use (8 atoms): 8 s on 4 vCPUs (Intel Xeon).", "The learned potential PET-OMat, screening and relaxations of candidate slabs, 3 runs (at most 112 atoms): from 17 s (1 face) to 84 s (13 faces) on 16 vCPUs, summing to 2.6 min.", "r²SCAN relaxation in a fixed cell, 2 runs (cell with vacuum, 4 steps): 23 s (24 atoms, 72 k-points) and 23 s (40 atoms, 36 k-points) on 16 vCPUs (AMD EPYC).", "r²SCAN single point, 4 runs: from 29 s (8 atoms, 2,349 k-points) to 66 s (40 atoms, 81 k-points, cell with vacuum) on 4 vCPUs, summing to 2.9 min.", "r²SCAN relaxation in a fixed cell (48 atoms, 42 k-points, cell with vacuum, 5 steps): 71 s on 16 vCPUs (AMD EPYC).", "r²SCAN single point, 2 runs: 21 s (16 atoms, 1,170 k-points) and 69 s (48 atoms, 90 k-points, cell with vacuum) on 16 vCPUs (AMD EPYC).", "Together these used 1.8 vCPU-hours.", "These runs were for 3 cuts of its faces together."]}}